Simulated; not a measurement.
{"series": "Guests making the same hops into vacancies of amorphous Ti₄₂C₁₇N₄₁: hop 2, between sites of Ti", "what_changes": "the guest", "about": "These values are gathered from the members' own records, and the series may have further members that aren't given here. A pair of members is compared in the methods that have both. The methods disagree on it if two put it in opposite orders, each by more than any stated margin, and it's otherwise too close to tell if one is within that margin. Signs are counted likewise. A percentage is null where the mean size is within the margin. Agreement between methods doesn't show that they're right.", "quantities": [{"quantity": "the energy of putting the guest on that site, against both elements, in eV", "methods_and_checks": ["Plane-wave PAW DFT, on paths that a learned potential proposed, in cells of 100 to 120 atoms that learned potentials quenched. The other methods are single points on them, and PBEsol's and RPBE's are scaled to their own volumes. This sort of host hasn't been checked. In metallic glasses, changes between guests in the main method's mean activation over the host's own atom missed those in measured activation energies of diffusion by 105% of their size. Sites differ, and one guest's barriers in one host scatter by a median 60% of their mean."], "members": [{"member": "Li", "r²SCAN": 2.64, "PBEsol": 2.88, "RPBE": 2.39}, {"member": "Be", "r²SCAN": 1.72, "PBEsol": 1.84, "RPBE": 1.44}, {"member": "B", "r²SCAN": 2.1, "PBEsol": 2.0, "RPBE": 1.75}, {"member": "Na", "r²SCAN": 4.13, "PBEsol": 4.46, "RPBE": 4.01}, {"member": "Mg", "r²SCAN": 2.09, "PBEsol": 2.33, "RPBE": 2.03}, {"member": "Al", "r²SCAN": 1.38, "PBEsol": 1.47, "RPBE": 1.35}, {"member": "Si", "r²SCAN": 1.64, "PBEsol": 1.35, "RPBE": 1.45}, {"member": "P", "r²SCAN": 3.17, "PBEsol": 2.75, "RPBE": 2.94}, {"member": "K", "r²SCAN": 5.96, "PBEsol": 6.05, "RPBE": 5.87}, {"member": "V", "r²SCAN": 0.97, "PBEsol": 0.89}, {"member": "Cr"}, {"member": "Mn"}, {"member": "Co"}, {"member": "Ni"}, {"member": "Cu", "r²SCAN": 4.66, "PBEsol": 4.69, "RPBE": 4.38}, {"member": "Zn", "r²SCAN": 3.95, "PBEsol": 4.07, "RPBE": 3.82}, {"member": "Ga", "r²SCAN": 3.69, "PBEsol": 3.65, "RPBE": 3.57}, {"member": "Ge", "r²SCAN": 4.09, "PBEsol": 3.83, "RPBE": 3.78}, {"member": "Y", "r²SCAN": 1.15, "PBEsol": 1.14, "RPBE": 1.05}, {"member": "Zr", "r²SCAN": 0.31, "PBEsol": 0.27, "RPBE": 0.23}, {"member": "Nb", "r²SCAN": 1.12, "PBEsol": 0.92}, {"member": "Mo", "r²SCAN": 2.22, "PBEsol": 2.0, "RPBE": 2.0}, {"member": "Ru", "r²SCAN": 3.65, "PBEsol": 3.48, "RPBE": 3.33}, {"member": "Rh", "r²SCAN": 3.85, "PBEsol": 3.76, "RPBE": 3.53}, {"member": "Pd", "r²SCAN": 4.52, "PBEsol": 4.46, "RPBE": 4.15}, {"member": "Ag", "r²SCAN": 5.54, "PBEsol": 5.54, "RPBE": 5.13}, {"member": "In", "PBEsol": 5.09, "RPBE": 5.01}, {"member": "Sn", "r²SCAN": 4.9, "PBEsol": 4.78, "RPBE": 4.66}, {"member": "Sb", "r²SCAN": 5.53, "PBEsol": 5.12, "RPBE": 5.1}, {"member": "Hf", "r²SCAN": 0.14, "PBEsol": 0.15, "RPBE": 0.14}, {"member": "Ta", "r²SCAN": 0.87, "PBEsol": 0.69, "RPBE": 0.78}, {"member": "W", "r²SCAN": 2.31, "PBEsol": 2.03}, {"member": "Re", "r²SCAN": 2.96, "PBEsol": 2.71, "RPBE": 2.69}, {"member": "Ir", "r²SCAN": 4.6, "PBEsol": 4.39, "RPBE": 4.19}, {"member": "Pt", "r²SCAN": 4.74, "PBEsol": 4.69, "RPBE": 4.39}, {"member": "Au", "r²SCAN": 6.19, "PBEsol": 6.08, "RPBE": 5.69}, {"member": "Bi", "r²SCAN": 6.39, "PBEsol": 5.92, "RPBE": 5.85}]}, {"quantity": "the guest's binding to the vacancy, positive where they attract, in eV", "methods_and_checks": ["Plane-wave PAW DFT, on paths that a learned potential proposed, in cells of 100 to 120 atoms that learned potentials quenched. The other methods are single points on them, and PBEsol's and RPBE's are scaled to their own volumes. This sort of host hasn't been checked. In metallic glasses, changes between guests in the main method's mean activation over the host's own atom missed those in measured activation energies of diffusion by 105% of their size. Sites differ, and one guest's barriers in one host scatter by a median 60% of their mean."], "members": [{"member": "Li", "note": "The pair falls from its start with hardly any barrier, so that is no resting place."}, {"member": "Be", "note": "Its record lists a doubt.", "PBEsol": -0.14, "RPBE": 0.02}, {"member": "B", "note": "The guest's places with and without the vacancy are 1.5 Å apart, so the difference between two sites might count as binding."}, {"member": "Na", "note": "The guest's places with and without the vacancy are 1.0 Å apart, so the difference between two sites might count as binding."}, {"member": "Mg", "r²SCAN": 0.47, "PBEsol": 0.37, "RPBE": 0.53}, {"member": "Al", "r²SCAN": 0.07, "PBEsol": 0.07}, {"member": "Si", "note": "Its record lists a doubt.", "r²SCAN": -0.49, "PBEsol": -0.62, "RPBE": -0.47}, {"member": "P", "note": "The guest's places with and without the vacancy are 1.1 Å apart, so the difference between two sites might count as binding."}, {"member": "K", "note": "The guest's places with and without the vacancy are 1.4 Å apart, so the difference between two sites might count as binding."}, {"member": "V", "r²SCAN": -0.09, "RPBE": -0.1}, {"member": "Cr"}, {"member": "Mn"}, {"member": "Co"}, {"member": "Ni"}, {"member": "Cu", "r²SCAN": 0.65, "RPBE": 0.74}, {"member": "Zn", "note": "Its record lists a doubt.", "RPBE": 0.48}, {"member": "Ga", "r²SCAN": 0.09, "PBEsol": 0.07, "RPBE": 0.07}, {"member": "Ge", "note": "Its record lists a doubt.", "PBEsol": 0.15}, {"member": "Y", "note": "Its record lists a doubt.", "r²SCAN": 1.23, "PBEsol": 1.27, "RPBE": 1.09}, {"member": "Zr", "r²SCAN": 0.17, "PBEsol": 0.14, "RPBE": 0.12}, {"member": "Nb", "r²SCAN": 0.09, "PBEsol": -0.02, "RPBE": 0.1}, {"member": "Mo", "r²SCAN": -0.1, "PBEsol": -0.02, "RPBE": -0.08}, {"member": "Ru", "r²SCAN": -0.14, "PBEsol": -0.17, "RPBE": -0.17}, {"member": "Rh", "note": "Beside the vacancy the guest led to an arrangement that is lower for the host's own atom too, and that gain would count as binding."}, {"member": "Pd", "note": "The guest's places with and without the vacancy are 1.0 Å apart, so the difference between two sites might count as binding."}, {"member": "Ag", "note": "The guest's places with and without the vacancy are 1.0 Å apart, so the difference between two sites might count as binding."}, {"member": "In", "note": "Its record lists a doubt.", "r²SCAN": 0.66, "RPBE": 0.69}, {"member": "Sn", "note": "Its record lists a doubt.", "r²SCAN": 0.41, "PBEsol": 0.27, "RPBE": 0.37}, {"member": "Sb", "r²SCAN": -0.14, "PBEsol": -0.18, "RPBE": -0.11}, {"member": "Hf", "note": "Beside the vacancy the guest led to an arrangement that is lower for the host's own atom too, and that gain would count as binding."}, {"member": "Ta", "r²SCAN": 0.13, "PBEsol": 0.01, "RPBE": 0.13}, {"member": "W", "r²SCAN": -0.01, "PBEsol": 0.02, "RPBE": 0.01}, {"member": "Re", "r²SCAN": -0.19, "PBEsol": -0.08}, {"member": "Ir", "note": "Beside the vacancy the guest led to an arrangement that is lower for the host's own atom too, and that gain would count as binding."}, {"member": "Pt", "note": "Its record lists a doubt.", "r²SCAN": 0.01, "PBEsol": -0.22, "RPBE": 0.24}, {"member": "Au", "note": "Its record lists a doubt.", "PBEsol": 0.14, "RPBE": 0.3}, {"member": "Bi", "r²SCAN": 0.12, "PBEsol": -0.01, "RPBE": 0.15}]}, {"quantity": "the hop's barrier, in eV", "methods_and_checks": ["Plane-wave PAW DFT, on paths that a learned potential proposed, in cells of 100 to 120 atoms that learned potentials quenched. The other methods are single points on them, and PBEsol's and RPBE's are scaled to their own volumes. This sort of host hasn't been checked. In metallic glasses, changes between guests in the main method's mean activation over the host's own atom missed those in measured activation energies of diffusion by 105% of their size. Sites differ, and one guest's barriers in one host scatter by a median 60% of their mean."], "members": [{"member": "Li", "note": "The guest hardly rests at its start, as its path rises by under 0.05 eV, on the band or in the single points."}, {"member": "Be", "note": "Its record lists a doubt.", "r²SCAN": 1.03, "PBEsol": 1.13, "RPBE": 1.02}, {"member": "B", "note": "Its record lists a doubt.", "r²SCAN": 1.75, "PBEsol": 2.21, "RPBE": 1.54}, {"member": "Na", "note": "The guest hardly rests at its start, as its path rises by under 0.05 eV, on the band or in the single points."}, {"member": "Mg", "r²SCAN": 0.54, "PBEsol": 0.39}, {"member": "Al", "r²SCAN": 1.5, "PBEsol": 1.35, "RPBE": 1.09}, {"member": "Si", "note": "Its record lists a doubt.", "r²SCAN": 2.17, "PBEsol": 2.11}, {"member": "P", "PBEsol": 1.39, "RPBE": 1.28}, {"member": "K", "note": "From both sites the guest relaxed to within 1 Å of one place, so it makes no hop between them."}, {"member": "Ti", "PBEsol": 1.84, "RPBE": 1.67}, {"member": "V", "r²SCAN": 2.09, "PBEsol": 2.4, "RPBE": 2.08}, {"member": "Cr"}, {"member": "Mn"}, {"member": "Co"}, {"member": "Ni"}, {"member": "Cu", "r²SCAN": 0.69, "PBEsol": 0.72, "RPBE": 0.49}, {"member": "Zn", "note": "Its record lists a doubt.", "r²SCAN": 0.55, "PBEsol": 0.57, "RPBE": 0.32}, {"member": "Ga", "PBEsol": 0.95, "RPBE": 0.51}, {"member": "Ge", "note": "Its record lists a doubt.", "r²SCAN": 1.82, "PBEsol": 1.78, "RPBE": 1.61}, {"member": "Y", "note": "Its record lists a doubt.", "r²SCAN": 0.37, "RPBE": 0.18}, {"member": "Zr", "RPBE": 0.37}, {"member": "Nb", "PBEsol": 1.89, "RPBE": 1.92}, {"member": "Mo", "PBEsol": 2.4, "RPBE": 2.18}, {"member": "Ru", "r²SCAN": 1.29, "PBEsol": 1.46, "RPBE": 1.09}, {"member": "Rh", "note": "Its record lists a doubt.", "r²SCAN": 1.18, "PBEsol": 0.84, "RPBE": 1.07}, {"member": "Pd", "note": "Its record lists a doubt.", "PBEsol": 0.38}, {"member": "Ag", "note": "From both sites the guest relaxed to within 1 Å of one place, so it makes no hop between them."}, {"member": "In", "note": "Its record lists a doubt.", "PBEsol": 0.48, "RPBE": 0.3}, {"member": "Sn", "note": "Its record lists a doubt.", "r²SCAN": 1.13, "PBEsol": 0.95, "RPBE": 0.81}, {"member": "Sb", "PBEsol": 0.77}, {"member": "Hf", "note": "Its record lists a doubt.", "r²SCAN": 0.66, "PBEsol": 0.41, "RPBE": 0.47}, {"member": "Ta", "r²SCAN": 2.24, "PBEsol": 2.12, "RPBE": 2.07}, {"member": "W", "r²SCAN": 2.43}, {"member": "Re", "PBEsol": 2.67, "RPBE": 2.64}, {"member": "Ir", "r²SCAN": 1.23, "PBEsol": 1.16, "RPBE": 0.96}, {"member": "Pt", "note": "Its record lists a doubt.", "r²SCAN": 0.91, "PBEsol": 0.72, "RPBE": 0.91}, {"member": "Au", "note": "Its record lists a doubt.", "r²SCAN": 0.13, "PBEsol": 0.06, "RPBE": 0.13}, {"member": "Bi", "r²SCAN": 0.12, "PBEsol": 0.25, "RPBE": 0.14}]}, {"quantity": "the energy of forming the vacancy beside the guest and making the hop, over that for the host's own atom, in eV", "methods_and_checks": ["Plane-wave PAW DFT, on paths that a learned potential proposed, in cells of 100 to 120 atoms that learned potentials quenched. The other methods are single points on them, and PBEsol's and RPBE's are scaled to their own volumes. This sort of host hasn't been checked. In metallic glasses, changes between guests in the main method's mean activation over the host's own atom missed those in measured activation energies of diffusion by 105% of their size. Sites differ, and one guest's barriers in one host scatter by a median 60% of their mean."], "members": [{"member": "Li", "note": "The guest hardly rests at its start, as its path rises by under 0.05 eV, on the band or in the single points."}, {"member": "Be", "note": "Its record lists a doubt.", "PBEsol": -0.56, "RPBE": -0.68}, {"member": "B", "note": "The guest's places with and without the vacancy are 1.5 Å apart, so the difference between two sites might count as binding."}, {"member": "Na", "note": "The guest hardly rests at its start, as its path rises by under 0.05 eV, on the band or in the single points."}, {"member": "Mg", "PBEsol": -1.82, "RPBE": -1.86}, {"member": "Al", "PBEsol": -0.55, "RPBE": -0.64}, {"member": "Si", "note": "Its record lists a doubt.", "PBEsol": 0.9, "RPBE": 0.56}, {"member": "P", "note": "The guest's places with and without the vacancy are 1.1 Å apart, so the difference between two sites might count as binding."}, {"member": "K", "note": "From both sites the guest relaxed to within 1 Å of one place, so it makes no hop between them."}, {"member": "V", "RPBE": 0.51}, {"member": "Cr"}, {"member": "Mn"}, {"member": "Co"}, {"member": "Ni"}, {"member": "Cu", "PBEsol": -1.58, "RPBE": -1.92}, {"member": "Zn", "note": "Its record lists a doubt.", "PBEsol": -1.55}, {"member": "Ga", "PBEsol": -0.95, "RPBE": -1.24}, {"member": "Ge", "note": "Its record lists a doubt.", "RPBE": -0.27}, {"member": "Y", "note": "Its record lists a doubt.", "PBEsol": -2.65, "RPBE": -2.58}, {"member": "Zr", "PBEsol": -1.52, "RPBE": -1.42}, {"member": "Nb", "r²SCAN": 0.13, "PBEsol": 0.08, "RPBE": 0.15}, {"member": "Mo", "r²SCAN": 0.64, "PBEsol": 0.58}, {"member": "Ru", "PBEsol": -0.2, "RPBE": -0.42}, {"member": "Rh", "note": "Beside the vacancy the guest led to an arrangement that is lower for the host's own atom too, and that gain would count as binding."}, {"member": "Pd", "note": "The guest's places with and without the vacancy are 1.0 Å apart, so the difference between two sites might count as binding."}, {"member": "Ag", "note": "From both sites the guest relaxed to within 1 Å of one place, so it makes no hop between them."}, {"member": "In", "note": "Its record lists a doubt.", "PBEsol": -1.82, "RPBE": -2.07}, {"member": "Sn", "note": "Its record lists a doubt.", "PBEsol": -1.16, "RPBE": -1.23}, {"member": "Sb", "PBEsol": -0.88, "RPBE": -1.1}, {"member": "Hf", "note": "Beside the vacancy the guest led to an arrangement that is lower for the host's own atom too, and that gain would count as binding."}, {"member": "Ta", "PBEsol": 0.27, "RPBE": 0.27}, {"member": "W", "PBEsol": 0.2, "RPBE": 0.52}, {"member": "Re", "r²SCAN": 1.2, "PBEsol": 0.91, "RPBE": 1.18}, {"member": "Ir", "note": "Beside the vacancy the guest led to an arrangement that is lower for the host's own atom too, and that gain would count as binding."}, {"member": "Pt", "note": "Its record lists a doubt.", "PBEsol": -0.9}, {"member": "Au", "note": "Its record lists a doubt.", "RPBE": -1.84}, {"member": "Bi", "PBEsol": -1.58, "RPBE": -1.69}]}]}